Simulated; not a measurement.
{"material": "amorphous Hf₄₈Si₂₂Al₂₁La₉ oxide", "family": "amorphous high-κ oxides", "design": {"base": "Hf", "second": "Al", "second_percent": 21, "third": "Si", "third_percent": 22, "fourth": "La", "fourth_percent": 9, "nitrogen": 0}, "nominal_atomic_percent": {"Al": 7.37, "Hf": 16.84, "La": 3.16, "O": 64.91, "Si": 7.72}, "method": "One cell of this glass, which learned potentials quenched from the melt and DFT then relaxed. One cell's values scatter about the glass's. Springs kept the hot anions from pairing. So fast a quench leaves more disorder than a real glass has, and the composition may really crystallise or unmix. VASP then calculated the cells in r²SCAN+rVV10 at one k-point, without spin. A cell counts as relaxed if no force is over 0.15 eV/Å. A learned potential proposes how the ions follow a strain or a field, and directions in which it slides are pinned. That can leave one cell's modulus a fifth too high. The moduli are Voigt's averages, an upper bound. Neighbours are counted within 1.32 times the cation's usual distance to its three nearest anions, and their means are over the cations. The mean bond length averages each kind of bond's median. The formation energy is from the elements' crystals and molecules, whose runs had their own cutoff and k-meshes, with no correction. The electrons' responses are plain r²SCAN's. The spectrum is of independent electrons on a finer mesh, with the empty bands raised by HSE06's shift. Tauc's line is fitted where α is 30,000 to 200,000 per cm, and no gap is given where it ends well below the cells' lowest transitions. The index is at 633 nm, from ε∞ in a finite field, with that spectrum's dispersion.", "check_against_measurements": {"summary": "Against measurements on dense films and bulk glasses of oxides and oxynitrides, this method's mean error, and its root-mean-square error in a change, were: density 1% low and 5% (45 cases); Young's modulus 18% low and 21% (29 cases); index 1% high and 3% (34 cases); dielectric constant κ 3% low and 37% (76 cases); Tauc gap 13% low and 23% (31 cases, and 1 with no value). Over amorphous materials of all sorts, they were 1% high and 2% for 50 bond lengths, and 1% high and 13% for 53 coordination numbers. No formation energy or thermal conductivity was compared.", "properties": {"density": {"bar": "met", "least_change_taken_as_resolved": "12%"}, "Young's modulus": {"bar": "missed, with an error in a change of 21% (23% among films), against a bar of 11% and 64% for predicting no change", "least_change_taken_as_resolved": "26%"}, "refractive index": {"bar": "missed, with an error in a change of 4.1% among films, against a bar of 3.5% and 19% for predicting no change", "least_change_taken_as_resolved": "7%"}, "dielectric constant κ": {"bar": "missed, with an error in a change of 37% (45% among films), against a bar of 15% and 90% for predicting no change", "least_change_taken_as_resolved": "57%"}, "Tauc gap": {"bar": "missed, with an error in a change of 23%, against a bar of 9% and 39% for predicting no change", "least_change_taken_as_resolved": "26%"}, "mean bond length": {"bar": "missed, with an error in a change of 2.7% among films, against a bar of 2% and 22% for predicting no change", "least_change_taken_as_resolved": "4%"}, "mean coordination number": {"bar": "missed, with an error in a change of 13% (15% among films), against a bar of 10% and 69% for predicting no change", "least_change_taken_as_resolved": "17%"}}}, "atoms_in_the_cell": {"Al": 9, "Hf": 17, "La": 3, "O": 66, "Si": 7}, "density_g_per_cm3": 6.367, "mean_coordination": 5.472, "mean_bond_length_angstrom": 2.019, "formation_energy_ev_per_atom": -3.457, "failures": ["It gave no elastic constants. They came out unstable, which this method's noise can cause."], "structure_from_the_learned_potential": {"cubic_cell_side_angstrom": 10.931, "positions_angstrom": {"Al": [[5.674, 9.06, 7.893], [8.232, 8.277, 3.918], [0.121, 8.277, 10.753], [0.158, 2.644, 0.984], [9.572, 9.509, 5.857], [7.592, 6.893, 1.353], [0.963, 0.763, 4.936], [6.556, 4.335, 1.911], [4.269, 3.396, 0.3]], "Hf": [[9.359, 4.567, 6.297], [9.518, 0.631, 10.481], [0.023, 1.62, 7.292], [6.727, 6.268, 6.882], [8.609, 8.361, 9.02], [3.868, 4.552, 6.86], [6.853, 2.469, 5.172], [1.972, 5.475, 1.369], [0.048, 7.652, 2.847], [4.098, 3.695, 3.759], [1.81, 3.926, 9.23], [3.535, 8.547, 2.487], [3.919, 1.252, 7.058], [3.749, 0.074, 0.037], [5.816, 9.537, 5.011], [0.875, 4.211, 4.303], [6.595, 9.986, 1.191]], "La": [[4.999, 6.725, 10.313], [0.674, 6.953, 7.606], [9.118, 4.636, 9.852]], "O": [[6.146, 3.422, 3.512], [0.886, 0.242, 3.323], [5.737, 0.207, 10.427], [8.874, 7.372, 2.437], [6.748, 7.57, 8.614], [0.369, 0.853, 0.807], [5.921, 0.693, 4.412], [5.162, 0.548, 1.849], [1.81, 8.36, 3.341], [5.929, 2.97, 10.732], [0.174, 4.948, 8.839], [10.591, 10.92, 5.887], [5.383, 5.348, 7.96], [9.608, 3.075, 7.499], [7.688, 1.529, 9.356], [4.91, 7.816, 3.893], [9.913, 9.581, 10.095], [7.113, 5.535, 0.303], [4.102, 10.114, 3.826], [2.122, 8.714, 7.275], [2.725, 4.384, 5.178], [1.641, 8.445, 9.79], [4.75, 4.194, 1.763], [4.766, 2.743, 5.852], [3.35, 4.751, 10.513], [2.1, 0.845, 6.309], [0.627, 6.934, 0.903], [7.256, 10.041, 8.324], [2.988, 10.696, 9.096], [0.038, 9.304, 1.482], [8.495, 2.178, 4.075], [10.675, 3.0, 2.645], [0.421, 2.461, 5.345], [3.575, 1.793, 3.586], [9.697, 2.609, 10.846], [5.72, 8.042, 6.428], [9.958, 8.415, 4.487], [5.278, 1.72, 8.458], [3.49, 6.791, 1.459], [0.897, 2.114, 8.937], [4.678, 9.114, 0.809], [6.388, 6.1, 2.562], [6.927, 9.208, 3.02], [7.346, 4.291, 6.049], [7.862, 9.512, 5.32], [2.348, 4.0, 2.728], [4.261, 8.523, 8.9], [5.103, 5.461, 5.012], [8.635, 5.959, 7.584], [4.997, 10.403, 6.762], [8.269, 3.903, 1.958], [9.834, 7.088, 9.904], [3.115, 3.016, 7.879], [7.507, 1.228, 6.629], [7.296, 6.921, 4.78], [9.627, 8.57, 7.348], [9.52, 0.461, 8.289], [2.563, 5.52, 7.969], [0.266, 5.378, 5.918], [8.188, 0.171, 0.84], [0.757, 5.827, 3.079], [9.575, 4.505, 4.248], [2.467, 10.242, 1.435], [3.322, 1.966, 0.094], [7.241, 8.262, 0.279], [1.023, 3.98, 0.291]], "Si": [[7.909, 0.581, 7.989], [0.931, 10.617, 1.849], [9.144, 3.34, 3.182], [4.658, 0.648, 3.366], [5.873, 6.518, 4.056], [2.691, 9.115, 8.697], [6.105, 1.674, 9.8]]}}, "structure_relaxed_by_dft": {"cubic_cell_side_angstrom": 10.886, "positions_angstrom": {"Al": [[5.681, 9.014, 7.879], [8.22, 8.228, 3.903], [0.155, 8.295, 10.685], [0.132, 2.635, 1.004], [9.553, 9.465, 5.814], [7.492, 6.924, 1.385], [1.056, 0.724, 4.877], [6.515, 4.349, 1.928], [4.233, 3.349, 0.326]], "Hf": [[9.403, 4.596, 6.476], [9.529, 0.659, 10.339], [0.084, 1.523, 7.207], [6.674, 6.212, 6.887], [8.569, 8.254, 8.973], [3.804, 4.504, 6.854], [6.838, 2.501, 5.197], [1.97, 5.438, 1.345], [0.054, 7.607, 2.808], [4.064, 3.691, 3.758], [1.675, 3.87, 9.151], [3.539, 8.497, 2.472], [3.906, 1.201, 7.097], [3.772, 0.039, 0.024], [5.805, 9.516, 4.991], [0.846, 4.207, 4.299], [6.628, 9.979, 1.169]], "La": [[4.925, 6.657, 10.216], [0.699, 6.988, 7.547], [9.158, 4.724, 10.104]], "O": [[6.109, 3.466, 3.534], [0.925, 0.227, 3.273], [5.743, 0.214, 10.351], [8.84, 7.311, 2.419], [6.66, 7.536, 8.615], [0.398, 0.866, 0.769], [5.888, 0.717, 4.408], [5.161, 0.562, 1.826], [1.83, 8.246, 3.354], [5.929, 2.958, 10.76], [10.867, 4.745, 8.515], [10.598, 10.849, 5.8], [5.289, 5.326, 7.974], [9.53, 2.842, 7.215], [7.681, 1.523, 9.276], [4.884, 7.79, 3.908], [9.861, 9.532, 10.028], [7.038, 5.556, 0.322], [4.092, 10.075, 3.789], [2.149, 8.727, 7.187], [2.72, 4.47, 5.142], [1.668, 8.547, 9.726], [4.707, 4.194, 1.766], [4.732, 2.753, 5.864], [3.243, 4.654, 10.49], [2.14, 0.748, 6.287], [0.693, 6.943, 0.856], [7.249, 9.958, 8.311], [3.048, 10.758, 8.95], [0.037, 9.267, 1.461], [8.383, 2.111, 3.99], [10.618, 2.992, 2.662], [0.579, 2.417, 5.285], [3.545, 1.792, 3.576], [9.584, 2.604, 10.882], [5.717, 8.013, 6.405], [9.943, 8.372, 4.454], [5.224, 1.855, 8.47], [3.494, 6.751, 1.422], [0.758, 2.028, 8.981], [4.706, 9.087, 0.808], [6.327, 6.102, 2.579], [6.919, 9.137, 2.983], [7.369, 4.291, 6.121], [7.851, 9.487, 5.278], [2.315, 3.966, 2.701], [4.242, 8.543, 8.872], [5.113, 5.457, 5.083], [8.537, 5.998, 7.721], [5.01, 10.366, 6.769], [8.257, 4.007, 2.015], [9.938, 7.059, 9.811], [2.952, 2.959, 7.818], [7.375, 1.164, 6.593], [7.297, 6.89, 4.788], [9.6, 8.523, 7.298], [9.491, 0.393, 8.179], [2.496, 5.48, 8.008], [0.282, 5.452, 5.864], [8.209, 0.182, 0.77], [0.64, 5.735, 2.974], [9.537, 4.379, 4.399], [2.468, 10.149, 1.392], [3.291, 1.916, 0.153], [7.286, 8.263, 0.246], [0.828, 4.058, 0.23]], "Si": [[7.881, 0.541, 7.926], [0.941, 10.577, 1.798], [9.094, 3.324, 3.222], [4.645, 0.659, 3.345], [5.855, 6.504, 4.092], [2.71, 9.162, 8.604], [6.115, 1.702, 9.768]]}}, "run_times": ["melt and quench on the learned potential PET-MAD-S 1.6 (with VASP's single points, to correct its pressure), 6 runs (100 to 102 atoms): 6,042 to 7,813 s each on 4 vCPUs (AMD EPYC, Intel Xeon).", "r²SCAN+rVV10 relaxation in VASP, 6 runs (100 to 102 atoms): 386 to 1,199 s each on 16 vCPUs (AMD EPYC, Intel Xeon).", "r²SCAN response to a field in VASP, 4 runs (100 to 102 atoms): 1,873 to 2,863 s each on 16 vCPUs (AMD EPYC).", "r²SCAN+rVV10 force constants in VASP, 4 runs (100 to 102 atoms): 563 to 1,161 s each on 16 vCPUs (AMD EPYC, Intel Xeon).", "r²SCAN+rVV10 elastic constants in VASP, 5 runs (100 to 102 atoms): 1,410 to 3,441 s each on 16 vCPUs (AMD EPYC).", "HSE06 levels in VASP, 4 runs (100 to 102 atoms): 271 to 434 s each on 16 vCPUs (AMD EPYC).", "r²SCAN optical spectrum in VASP, 4 runs (100 to 102 atoms): 704 to 920 s each on 16 vCPUs (AMD EPYC, Intel Xeon).", "r²SCAN+rVV10 elastic constants in VASP, with no result: 1,547 s on 16 vCPUs (Intel Xeon)."]}